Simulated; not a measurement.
{"formula": "Pr4Si3S12", "space_group": "R3c", "property": "lattice thermal conductivity", "of": {"temperature_K": 600}, "method": {"name": "the phonons' Boltzmann equation with three-phonon, four-phonon and isotope scattering, and wave-like tunnelling between branches, on forces from r²SCAN", "program": "Our DFT code, phono3py 4.13 and FourPhonon 1.3, with our own scripts for the force constants", "known_error": "In our test of r²SCAN near 300 K on 7 crystals with such strongly damped phonons, it was typically a factor of 1.4 from the measured value, and mostly too low."}, "notes": ["The crystal is taken as perfectly ordered, and any mixing of its elements on one kind of site, as in a solid solution, would usually lower the conductivity, and greatly if their masses differ widely.", "The conductivity is a mean over directions, for the perfect lattice as it is at 0 K, whether or not that survives to this temperature.", "The force constants were fitted to the forces in 48 randomly displaced supercells, with Born charges found by perturbation theory in our DFT code with r²SCAN.", "The strongest bonds set the cubic forces' share, which says little of a loosely held atom.", "The carriers' medians are weighted by the heat that each mode carries, and that of the free path needn't be the product of the other two. These medians follow whichever modes still carry the heat, so more scattering can raise them.", "Branches are counted from the lowest at each wavevector.", "The phonons' mesh has 135 wavevectors, and a listed mode's share of the heat is that of all its equivalent wavevectors together. The modes nearest Γ also stand for the longer waves that the mesh misses, so their shares, and those of the lowest frequencies, depend on the mesh. The four-phonon rates are sampled at random, so the lifetime and share of a mode that is scattered mostly that way can be far off.", "Tunnelling between branches is in the conductivity, and is left out of the shares of the heat and of the medians.", "The 4f levels of Pr, which scatter phonons and hold heat in a real crystal, are left out.", "An element's sites are numbered in the order in which the structure lists them.", "Wavevectors q are in the reciprocal axes of the conventional cell. After ≡ comes the shortest equivalent one.", "Our tests of these vibrations against measurement had no crystal with a partly filled 4f shell in the core.", "The remaining notes are on the crystal's structure and ground state.", "A real form can lie above another if it is made at high pressure or temperature. DFT can also misrank two forms, as r²SCAN puts rutile above anatase, and hcp Co above bcc.", "Pr is calculated as trivalent, with its 4f electrons held in the core, so their moment and levels are left out. Its PAW file is pslibrary's, regenerated with an added f projector that was set by agreement with VASP.", "The gap in r²SCAN is usually too narrow, but the 4f levels that are left out, above all Pr's and Tb's, can really lie inside a wide gap, and make the real one narrower still."], "caution": "Some of these results are doubtful; see the notes after them.", "structure": {"cell": {"a": 19.301, "c": 8.021}, "sites": [["Pr", "6a", 0, 0, 0], ["Pr", "18b", 0.0034, 0.232, 0.2079], ["Si", "18b", 0.1476, 0.4673, 0.3237], ["S", "18b", 0.0002, 0.2674, 0.8486], ["S", "18b", 0.0832, 0.2015, 0.5077], ["S", "18b", 0.1257, 0.0602, 0.7498], ["S", "18b", 0.1537, 0.3813, 0.1702]], "relaxed_in": "r²SCAN", "starting_structure": "a calculated one from the Materials Project"}, "values": {"conductivity_W_per_m_K": 0.42, "conductivity_by_axis_W_per_m_K": {"a": 0.37, "b": 0.37, "c": 0.52}, "isotopically_pure_conductivity_W_per_m_K": 0.42, "conductivity_in_100_nm_grains_W_per_m_K": 0.42, "conductivity_by_axis_within_one_100_nm_grain_W_per_m_K": {"a": 0.37, "b": 0.37, "c": 0.51}, "frequency_below_which_heat_is_carried_in_100_nm_grains_cm-1": {"50%": 41, "90%": 151}, "percent_of_heat_by_the_lowest_three_branches_in_100_nm_grains": 47, "lattice_thermal_diffusivity_mm2_per_s": 0.24, "isochoric_heat_capacity_MJ_per_m3_K": 1.76, "heat_carriers": {"median_free_path_nm": 2.3, "median_speed_km_per_s": 1.6, "median_lifetime_ps": 1.5, "percent_of_heat_capacity_that_carries_half_the_heat": 0.78}, "frequency_below_which_heat_is_carried_cm-1": {"50%": 40, "90%": 142}, "percent_of_heat_by_frequency_cm-1": {"0 to 50": 64, "50 to 100": 21, "100 to 150": 6, "150 to 200": 2, "200 to 250": 2, "250 to 300": 3, "over 300": 2}, "percent_of_heat_by_branch": {"1": 17, "2": 27, "3": 5, "4": 6, "5": 8, "6": 2, "7 to 114": 36}, "modes_that_carry_the_most_heat": [{"branch": 2, "at": "q = (1/3, 0, 0)", "equivalent_wavevectors": 6, "frequency_cm-1": 16, "speed_km_per_s": 2.3, "lifetime_ps": 7.7, "percent_of_heat": 9.5}, {"branch": 5, "at": "q = (0, 0, 1/5)", "equivalent_wavevectors": 2, "frequency_cm-1": 42, "speed_km_per_s": 4.7, "lifetime_ps": 2.1, "percent_of_heat": 5.5}, {"branch": 2, "at": "q = (0, 1/3, 1/5)", "equivalent_wavevectors": 6, "frequency_cm-1": 26, "speed_km_per_s": 2.4, "lifetime_ps": 3.3, "percent_of_heat": 4.8}, {"branch": 7, "at": "q = (0, 1/3, 1/5)", "equivalent_wavevectors": 6, "frequency_cm-1": 51, "speed_km_per_s": 2.9, "lifetime_ps": 1.8, "percent_of_heat": 4.0}, {"branch": 1, "at": "q = (0, 1/3, 1/5)", "equivalent_wavevectors": 6, "frequency_cm-1": 26, "speed_km_per_s": 2.1, "lifetime_ps": 2.8, "percent_of_heat": 3.3}, {"branch": 2, "at": "q = (1/3, 0, 1/5)", "equivalent_wavevectors": 6, "frequency_cm-1": 27, "speed_km_per_s": 1.9, "lifetime_ps": 3.4, "percent_of_heat": 3.2}, {"branch": 2, "at": "q = (0, 0, 1/5)", "equivalent_wavevectors": 2, "frequency_cm-1": 21, "speed_km_per_s": 2.4, "lifetime_ps": 3.8, "percent_of_heat": 2.7}, {"branch": 1, "at": "q = (0, 0, 1/5)", "equivalent_wavevectors": 2, "frequency_cm-1": 21, "speed_km_per_s": 2.4, "lifetime_ps": 3.8, "percent_of_heat": 2.7}], "heat_capacity_weighted_anharmonic_linewidth_percent_of_frequency": 7.1, "cubic_forces_at_classical_thermal_displacements_percent_of_harmonic": 22, "four_phonon_percent_of_heat_carrying_phonons_scattering": 29, "tunnelling_percent_of_conductivity": 67}, "ground_state": {"method": "r²SCAN", "program": "our DFT code", "energy_above_hull_meV_per_atom": 14, "magnetic_order_without_4f_moments": "none"}, "notes_on_the_results": {"notes": ["The conductivity would be 21% higher without four-phonon scattering, and unchanged in the relaxation-time approximation.", "Our own correction for the longest sound waves, which phono3py's mesh samples poorly, gives 6% of the conductivity.", "The grains' walls are taken to scatter every phonon. The conductivity in grains includes 0.28 W/(m K) of tunnelling, which was calculated again with the walls' scattering added to the modes' widths. The values by axis within one grain include tunnelling.", "Tunnelling isn't calculated again for the mean values without four-phonon scattering and with one isotope of each element, but is held at 0.28 W/(m K).", "By the fitted force constants, the lowest optical mode at Γ is 24 cm⁻¹, with 75% of its kinetic energy on Pr (73% on Pr2) and 23% on S; and the lowest mode of the waves that double the cell, at q = (0, 1/2, 1) ≡ (1/2, 1/2, 0), is 27 cm⁻¹, with 76% of its kinetic energy on Pr (70% on Pr2) and 20% on S. Under 40 cm⁻¹ the fit can be off by tens of cm⁻¹, and can hide a weak instability. A mode can be low because its atoms are heavy, so these shares needn't show which atom is held most loosely.", "At 600 K its phonons are strongly damped. Heat then also shifts their frequencies, which is left out, and can change the value by a third or more.", "A separate calculation of its harmonic spectrum, by frozen waves, found no imaginary mode at its own wavevectors.", "The remaining notes are on the crystal's structure and ground state.", "The crystal lies 14 meV per atom above another structure of this formula, one built by analogy with a form of Gd₄Si₃S₁₂, in space group P2_1/c."]}, "run_times": {"this_property": ["Drawing of randomly displaced supercells: 3 s on 4 vCPUs (AMD EPYC).", "Our DFT code, r²SCAN single point, 52 runs: from 12 s (114 atoms, 4 k-points) to 4.0 min (190 atoms, 2×2×2 k-mesh) on 16 vCPUs, summing to 47 min.", "Our DFT code, r²SCAN DFPT permittivity and Born charges with their ground state (38 atoms, 28 k-points, 192-point k-mesh for the field's response in a reduced basis): 16 min on 16 vCPUs (Intel Xeon).", "phono3py and FourPhonon, phonon Boltzmann transport with three-phonon scattering and randomly sampled four-phonon processes, after a fit of force constants to given forces (38 atoms, 135 three-phonon q-points): 7.5 min on 16 vCPUs (AMD EPYC).", "Together these used 19 vCPU-hours."]}}